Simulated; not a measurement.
{"formula": "Pt5Cu6Zn", "space_group": "Immm", "property": "electric field gradients and quadrupole couplings", "method": {"name": "r²SCAN", "program": "our DFT code", "known_error": "In our tests on 74 crystals, 83 quadrupole couplings of various elements lay typically 10% from the measured ones, and within 25% four times in five, though small ones can be far off."}, "notes": ["The gradients are for atoms at rest. Vzz is the tensor's principal value of largest size. A coupling is the size of eQVzz/h, for the isotope's tabulated quadrupole moment Q (Stone, IAEA, INDC(NDS)-0833, 2021). A site's number counts its element's sites in the structure's order. The gradients are calculated with harder PAW data than usual, which can change the gradients at elements other than Pt by about a tenth.", "Spin–orbit coupling is left out, which can move the gradients at and beside Pt. In our tests it moved some heavy elements' by next to nothing, and Bi's in Bi₂Se₃ by over half."], "caution": "Some of these results are doubtful; see the notes after them.", "structure": {"cell": {"a": 3.828, "b": 7.277, "c": 11.475}, "sites": [["Pt", "2a", 0, 0, 0], ["Pt", "4i", 0, 0, 0.3434], ["Pt", "4j", 0.5, 0, 0.1691], ["Cu", "4h", 0, 0.2543, 0.5], ["Cu", "8l", 0, 0.2483, 0.1677], ["Zn", "2d", 0.5, 0, 0.5]], "relaxed_in": "r²SCAN", "starting_structure": "a calculated one from the Alexandria database"}, "values": {"sites": {"Cu1": {"Vzz_1e21_V_per_m2": 2.24, "asymmetry": 0.34, "isotope": "63Cu", "quadrupole_coupling_size_MHz": 11.9, "highest_NQR_line_MHz": 6.08}, "Cu2": {"Vzz_1e21_V_per_m2": 1.63, "asymmetry": 0.42, "isotope": "63Cu", "quadrupole_coupling_size_MHz": 8.69, "highest_NQR_line_MHz": 4.47}, "Zn": {"Vzz_1e21_V_per_m2": 5.83, "asymmetry": 0.28, "isotope": "67Zn", "quadrupole_coupling_size_MHz": 17.2, "highest_NQR_line_MHz": 5.08}}}, "ground_state": {"method": "r²SCAN", "program": "our DFT code", "energy_above_hull_meV_per_atom": 31, "magnetic_order": "none"}, "notes_on_the_results": {"notes": ["At Pt1, a coarser mesh of k-points changes the gradient by 10%.", "At Pt2, a coarser mesh of k-points changes the gradient by 24%.", "At Pt3, a coarser mesh of k-points changes the gradient by 11%.", "By Löwdin's projections, Pt1's d orbitals hold 9.16 electrons, and dxy + dx²−y² − (dxz + dyz)/2 − dz² is −0.17, with z along the axis of Vzz; Pt2's d orbitals hold 9.27 electrons, and dxy + dx²−y² − (dxz + dyz)/2 − dz² is −0.06, with z along the axis of Vzz; Pt3's d orbitals hold 9.18 electrons, and dxy + dx²−y² − (dxz + dyz)/2 − dz² is −0.12, with z along the axis of Vzz. These counts move charge from anions to cations, so they compare only between sites with like neighbours, and to about 0.03 electron. A positive imbalance makes Vzz more positive, but uneven p orbitals, which aren't counted, often outweigh it.", "The gradient at Pt1, Pt2 and Pt3 is what is left of large parts that cancel. In our repeats of gradients over 0.3 × 10²¹ V/m² that passed our other checks, our DFT code's and VASP's sizes differed by over a quarter at 3 of 36 sites of Pd and 12 of 55 of Pt.", "At Cu1, Cu2 and Zn, a coarser mesh of k-points may change the gradient by up to a quarter, or by 0.04 × 10²¹ V/m² where it is small."]}, "run_times": {"this_property": ["Our DFT code, r²SCAN single point with electric field gradients (12 atoms, 1,152 k-points, 800 eV cutoff): 56 s on 16 vCPUs (AMD EPYC).", "Our DFT code, r²SCAN single point with electric field gradients (12 atoms, 540 k-points, 800 eV cutoff): 97 s on 4 vCPUs (AMD EPYC).", "Our DFT code, r²SCAN single point (12 atoms, 540 k-points): 64 s on 4 vCPUs (AMD EPYC).", "Together these used 26 vCPU-minutes."]}}